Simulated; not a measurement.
{"formula": "BiMg2O2(PO4)", "space_group": "Pnma", "property": "point defect", "of": {"defect": "Cl on O's site", "site": ["O", "8d", 0.0045, 0.5019, 0.8281]}, "method": {"name": "HSE06 supercell at one k-point, with the atoms held where r²SCAN left them after a search in PBEsol, and corrected for its size", "program": "VASP 6.6.1, with our DFT code for the band gap and the permittivities, and pydefect 0.10.1 for the correction"}, "notes": ["Only the nearest neighbours are listed, so longer bonds may be left out.", "The remaining notes are on the crystal's structure and ground state.", "With spin–orbit coupling a gap in r²SCAN is usually too narrow, so it needn't be nearer the real one than the gap without."], "caution": "Some of these results are doubtful; see the notes after them.", "structure": {"cell": {"a": 11.901, "b": 5.286, "c": 7.808}, "sites": [["Bi", "4c", 0.0971, 0.25, 0.0088], ["Mg", "4c", 0.4011, 0.25, 0.1906], ["Mg", "4c", 0.4058, 0.25, 0.7984], ["P", "4c", 0.1983, 0.25, 0.4823], ["O", "4c", 0.2551, 0.25, 0.3068], ["O", "4c", 0.284, 0.25, 0.6274], ["O", "8d", 0.0045, 0.5019, 0.8281], ["O", "8d", 0.1245, 0.0077, 0.4946]], "relaxed_in": "r²SCAN", "starting_structure": "a calculated one from the Materials Project"}, "values": {"host_band_gap_eV": 5.08, "stable_charges": [1, 0, -1], "transition_levels": [{"charges": "+1/0", "above_valence_band_eV": 4.23, "below_conduction_band_eV": 0.85}, {"charges": "0/-1", "above_valence_band_eV": 4.68, "below_conduction_band_eV": 0.4}]}, "ground_state": {"method": "r²SCAN", "program": "our DFT code", "energy_above_hull_meV_per_atom": 0, "magnetic_order": "none"}, "notes_on_the_results": {"notes": ["Charges from +1 to −1 were calculated, in a supercell of 80 atoms whose images lie 9.4 Å apart. There, at one mean-value k-point, away from Γ, VASP relaxed 13 defect structures with PBEsol, and then, with r²SCAN, the best at each charge that the defect held. A relaxation stops, often at its first step in the second functional, once it is predicted to gain under 4 meV more in the first or 8 meV in the second, and that gain is counted. One that runs out of steps may have up to 50 meV left. The size correction (after Kumagai and Oba) uses a static permittivity of 7.6 to 16.2 by axis. Of three sites it is on the one that is lowest at a charge of +1, by 0.40 and 0.83 eV in PBEsol. Its other charges were started only there, and on another site its levels may differ. Of the four sites that O has, only three were calculated.", "VASP then ran HSE06 on three of the defect's structures and on the perfect cell, with the atoms held. Those are the states that were stable in r²SCAN or might become so, and the hybrid hasn't tested any other charge. The valence-band top is the perfect cell's highest level, moved by r²SCAN's step from its k-point to the true top, and the gap of 5.1 eV is HSE06's by our DFT code. These values leave out spin–orbit coupling, which narrows the ground state's gap by 0.45 eV.", "As the Fermi level rises through the gap, the defect's charge goes from +1 to 0, then −1. (+1/0) lies 4.23 eV above the valence-band top and 0.85 eV below the conduction-band bottom. (0/−1) lies 4.68 eV above the valence-band top and 0.40 eV below the conduction-band bottom.", "Counting from the valence-band top, the study from r²SCAN's energies, in the same gap, has (+1/0) at 4.10 eV; (0/−1) at 4.62 eV.", "At a charge of +1, it has 2 Mg at 2.31 to 2.38 Å, 2 Bi at 2.69 Å and 4 O at 2.69 to 2.80 Å, where O had 2 Mg at 2.03 Å, 2 Bi at 2.19 to 2.23 Å and 4 O at 2.62 to 2.97 Å, and lies 0.4 Å off the site. At a charge of 0, with one unpaired electron and 73% of the atoms' spin on one Bi, it has 2 Mg at 2.30 to 2.37 Å, 1 Bi at 2.63 Å and 2 O at 2.65 to 2.74 Å, where O had 2 Mg at 2.03 Å, 2 Bi at 2.19 to 2.23 Å and 1 O at 2.66 Å (of which 1 Bi is now 2.95 Å away), and lies 0.5 Å off the site. At a charge of −1, it has 2 Mg at 2.29 to 2.37 Å, 1 Bi at 2.58 Å and 2 O at 2.69 to 2.75 Å, where O had 2 Mg at 2.03 Å, 2 Bi at 2.19 to 2.23 Å and 1 O at 2.66 Å (of which 1 Bi is now 3.14 Å away), and lies 0.6 Å off the site.", "In the study in r²SCAN, the last electron at a charge of −1 is bound hardly more deeply, if at all, than one that traps itself in the perfect crystal, which gains 0.45 eV with its self-interaction avoided. So it may belong or pass to the host, and that charge may not be stable. In such a compound of Bi, HSE06's gap may be too wide as well as too narrow, and the levels' depths err with it.", "The remaining notes are on the crystal's structure and ground state.", "The ground state's band edges weren't searched for again with spin–orbit coupling, so its gap with that may be too wide.", "Without spin–orbit coupling, a wide gap in r²SCAN of an oxide of Bi is typically within about 10% of the measured edge of absorption."], "on_the_method": {"known_error": "Twenty donors' levels were 0.13 eV from measured ones on average, but the eight deeper than 0.1 eV were 0.3 off and the worst 1.2."}}, "run_times": {"this_property": ["Our DFT code, r²SCAN single point (40 atoms, 24 k-points): 18 s on 4 vCPUs (AMD EPYC).", "Our DFT code, HSE06 single point with band energies (40 atoms, 18 k-points, bands at 3 k-points): 3.0 min on 16 vCPUs (AMD EPYC).", "Our DFT code, r²SCAN single point with band energies (40 atoms, 54 k-points, bands at 4 k-points): 22 s on 16 vCPUs (Intel Xeon).", "Our DFT code, r²SCAN DFPT Γ-point phonons, permittivity and Born charges with their ground state (40 atoms, 24 k-points, further k-points of its own for the field's response): 3.3 min on 16 vCPUs (AMD EPYC).", "pydefect, finite-size charge corrections, 14 runs: 2 to 3 s each on 4 vCPUs, summing to 35 s.", "Its runs, timed or not, include those on the perfect crystal, and the semilocal search for the defect's structures."]}}